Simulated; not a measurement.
{"material": "amorphous Zr₀.₈Sc₀.₂O₁.₉ on Ge", "family": "amorphous insulators on silicon, germanium and other cubic channels", "design": {"channel": "Ge", "host": "Zr", "guest": "Sc", "share": 0.2, "nitrogen": 0}, "what": "one cell of amorphous Zr₀.₈Sc₀.₂O₁.₉", "formula": "Sc6Zr24O57", "method": "Quenched from the melt with the learned potential PET-MAD, which also gave the vibrations, and relaxed with its cell in r²SCAN (our DFT code). The gap with vibrations is from one snapshot, so its difference from the gap at rest is noisy. A gap is at Γ. It passes over one filled level for every 20 anions, and up to as many empty ones that are spread over fewer than ten atoms. The optical permittivity is from r²SCAN in VASP.", "check_against_measurements": {"summary": "This method failed its check, against internal photoemission from one group on 12 channels and photoemission from seven groups on silicon. Between channels, a change in the insulator's conduction edge over the channel's valence edge was 0.68 eV off (root mean square), where 0.5 was allowed and predicting no change gives 0.70. A change of insulator was 0.69 eV off for electrons, against 0.64, and 0.87 for holes, against 0.92. Without silica, both were about twice as far off as predicting no change. Against internal photoemission, the conduction edges of insulators other than silica lay 0.5 eV too low on silicon, on average, and 0.5 eV too high on germanium. Barriers for holes were 0.7 eV too high on average, and Al₂O₃'s and HfO₂'s on silicon 0.9 to 2.3 eV too high. Nine of the alloy channels weren't compared, SiGe among them. The channel's gap, which the barrier for electrons subtracts, is unchecked, as are the density, the permittivity and the bonds.", "properties": {}}, "caveats": ["By our own rule, a cell is partly crystallised if its cations' strongest Bragg peak is over half a perfect crystal's. Glassy ones have 0.15 to 0.4 of it, and some lie between.", "The hybrid's gaps of these glasses can miss those of real films by about 2 eV either way. Silica's is 9.9 eV against a measured 8.9 (Afanas'ev and Stesmans, 2000)."], "quench_ps": 14.4, "partly_crystallised": false, "density_g_cm3": 4.954, "optical_permittivity_zz": 4.478, "gap_ev": {"r2scan": 4.343, "hse06": 5.413, "dielectric_dependent_pbe0": 5.925, "dielectric_dependent_pbe0_with_vibrations": 5.818}, "cations": {"Sc": {"anions_around": 6.167, "median_bond_angstrom": 2.119}, "Zr": {"anions_around": 6.417, "median_bond_angstrom": 2.112}}, "largest_force_left_ev_angstrom": 0.045, "structure_from_learned_potential": {"lattice_angstrom": [[10.373, 0.0, 0.0], [0.0, 10.373, 0.0], [0.0, 0.0, 10.373]], "sites_fractional": [["O", 0.1487, 0.8332, 0.4883], ["O", 0.1904, 0.9276, 0.8737], ["Zr", 0.1812, 0.5126, 0.0884], ["Sc", 0.7403, 0.2133, 0.6339], ["O", 0.6317, 0.9732, 0.4663], ["Zr", 0.4976, 0.0289, 0.8823], ["Zr", 0.9125, 0.3563, 0.8826], ["O", 0.6116, 0.6786, 0.1145], ["O", 0.8711, 0.9673, 0.8663], ["O", 0.0856, 0.7207, 0.7431], ["O", 0.4193, 0.0673, 0.3537], ["O", 0.3524, 0.0894, 0.0135], ["O", 0.7721, 0.5047, 0.2483], ["O", 0.7582, 0.2244, 0.4099], ["O", 0.3296, 0.6998, 0.6739], ["Sc", 0.5989, 0.7359, 0.9303], ["O", 0.5778, 0.159, 0.1778], ["O", 0.5481, 0.2319, 0.5811], ["Zr", 0.0256, 0.1626, 0.1804], ["Zr", 0.0512, 0.1418, 0.5742], ["Zr", 0.7621, 0.9029, 0.7128], ["Sc", 0.4738, 0.0541, 0.5531], ["O", 0.2065, 0.1128, 0.2351], ["Zr", 0.4876, 0.7106, 0.5457], ["O", 0.5945, 0.5568, 0.8537], ["O", 0.5444, 0.4061, 0.1047], ["O", 0.3468, 0.3128, 0.3633], ["O", 0.3969, 0.9873, 0.7235], ["Zr", 0.2693, 0.8512, 0.0375], ["Zr", 0.2746, 0.2644, 0.905], ["O", 0.1785, 0.1812, 0.767], ["Zr", 0.2042, 0.5586, 0.709], ["O", 0.9272, 0.3206, 0.2377], ["O", 0.7876, 0.7256, 0.8408], ["Zr", 0.0427, 0.0566, 0.8693], ["Zr", 0.2287, 0.8885, 0.6749], ["Zr", 0.2144, 0.4364, 0.4264], ["O", 0.4676, 0.2488, 0.8622], ["Zr", 0.4873, 0.3921, 0.5041], ["O", 0.5787, 0.3989, 0.3387], ["O", 0.3965, 0.8703, 0.4817], ["O", 0.4251, 0.8318, 0.9373], ["O", 0.387, 0.5659, 0.413], ["Zr", 0.715, 0.3003, 0.2148], ["Zr", 0.7476, 0.5774, 0.6914], ["O", 0.2219, 0.4567, 0.8782], ["O", 0.0631, 0.3129, 0.4703], ["O", 0.7671, 0.3193, 0.0101], ["O", 0.3082, 0.4219, 0.6092], ["O", 0.8246, 0.4747, 0.5403], ["Sc", 0.003, 0.7235, 0.5357], ["O", 0.0507, 0.9727, 0.682], ["Zr", 0.2348, 0.9674, 0.3692], ["Zr", 0.8023, 0.0414, 0.3816], ["O", 0.3451, 0.6016, 0.1335], ["O", 0.5961, 0.7843, 0.6963], ["O", 0.9251, 0.6686, 0.3623], ["O", 0.0241, 0.9959, 0.0656], ["O", 0.6457, 0.9315, 0.9641], ["O", 0.9295, 0.5244, 0.7804], ["O", 0.5769, 0.5382, 0.5948], ["Zr", 0.599, 0.3811, 0.9208], ["O", 0.1144, 0.5004, 0.2728], ["O", 0.0965, 0.5548, 0.5415], ["O", 0.8313, 0.1088, 0.1848], ["O", 0.0479, 0.2333, 0.9822], ["Zr", 0.778, 0.7005, 0.2364], ["Sc", 0.5321, 0.9031, 0.3085], ["Sc", 0.8199, 0.9505, 0.0622], ["O", 0.6431, 0.0649, 0.7363], ["O", 0.8757, 0.7591, 0.0785], ["O", 0.9366, 0.2168, 0.7375], ["O", 0.5865, 0.7123, 0.361], ["O", 0.2376, 0.0683, 0.5405], ["O", 0.8473, 0.0503, 0.5784], ["O", 0.0105, 0.054, 0.3804], ["Zr", 0.3908, 0.1993, 0.2038], ["Zr", 0.968, 0.6749, 0.915], ["O", 0.2688, 0.3309, 0.0961], ["Zr", 0.9236, 0.4644, 0.3788], ["O", 0.3343, 0.8705, 0.221], ["Zr", 0.5025, 0.5602, 0.2344], ["O", 0.9902, 0.5042, 0.0102], ["O", 0.1447, 0.7032, 0.0137], ["O", 0.7336, 0.365, 0.7675], ["O", 0.7316, 0.897, 0.2481], ["O", 0.8253, 0.7525, 0.5979]]}, "structure_after_r2scan": {"lattice_angstrom": [[10.637, 0.179, -0.084], [0.179, 10.567, -0.026], [-0.084, -0.026, 10.056]], "sites_fractional": [["O", 0.1532, 0.8348, 0.4864], ["O", 0.1993, 0.9099, 0.8867], ["Zr", 0.1787, 0.5066, 0.083], ["Sc", 0.7321, 0.2038, 0.6327], ["O", 0.6295, 0.9773, 0.4659], ["Zr", 0.5008, 0.0304, 0.8879], ["Zr", 0.9055, 0.3482, 0.8818], ["O", 0.6036, 0.6931, 0.1223], ["O", 0.8769, 0.9759, 0.8649], ["O", 0.0692, 0.7038, 0.7439], ["O", 0.418, 0.0591, 0.3479], ["O", 0.3607, 0.1056, 0.0096], ["O", 0.7762, 0.5115, 0.2442], ["O", 0.7494, 0.2199, 0.4183], ["O", 0.3255, 0.707, 0.6847], ["Sc", 0.6097, 0.7408, 0.9294], ["O", 0.5717, 0.1812, 0.1752], ["O", 0.5435, 0.2317, 0.5725], ["Zr", 0.015, 0.1585, 0.1902], ["Zr", 0.0428, 0.1346, 0.5772], ["Zr", 0.7613, 0.9041, 0.7138], ["Sc", 0.4769, 0.0566, 0.5564], ["O", 0.2001, 0.1177, 0.2403], ["Zr", 0.4772, 0.7051, 0.5477], ["O", 0.6185, 0.5633, 0.8561], ["O", 0.5524, 0.4279, 0.0985], ["O", 0.3577, 0.3158, 0.3614], ["O", 0.3949, 0.9978, 0.7284], ["Zr", 0.2885, 0.8013, 0.0378], ["Zr", 0.286, 0.2656, 0.8949], ["O", 0.176, 0.169, 0.7795], ["Zr", 0.2064, 0.5666, 0.7083], ["O", 0.9165, 0.3171, 0.2492], ["O", 0.7913, 0.7376, 0.8358], ["Zr", 0.0525, 0.045, 0.8845], ["Zr", 0.238, 0.8981, 0.6761], ["Zr", 0.2115, 0.4156, 0.4329], ["O", 0.4712, 0.2589, 0.8528], ["Zr", 0.4894, 0.397, 0.5044], ["O", 0.5862, 0.4155, 0.3415], ["O", 0.3968, 0.8738, 0.4896], ["O", 0.4405, 0.8368, 0.9356], ["O", 0.389, 0.5688, 0.4094], ["Zr", 0.7112, 0.3081, 0.2184], ["Zr", 0.7462, 0.5953, 0.6804], ["O", 0.2169, 0.4545, 0.8714], ["O", 0.0691, 0.3067, 0.4747], ["O", 0.7635, 0.3205, 0.0115], ["O", 0.3137, 0.425, 0.6118], ["O", 0.8299, 0.4933, 0.5318], ["Sc", 0.0087, 0.7295, 0.5335], ["O", 0.0597, 0.9706, 0.6876], ["Zr", 0.2382, 0.9662, 0.3659], ["Zr", 0.7958, 0.0405, 0.3813], ["O", 0.3438, 0.6121, 0.1103], ["O", 0.6014, 0.7773, 0.6876], ["O", 0.9324, 0.6717, 0.3549], ["O", 0.0174, 0.9898, 0.0802], ["O", 0.6551, 0.9334, 0.9577], ["O", 0.901, 0.521, 0.7892], ["O", 0.5749, 0.5384, 0.6002], ["Zr", 0.6027, 0.3864, 0.9121], ["O", 0.1195, 0.4879, 0.2713], ["O", 0.1031, 0.5558, 0.5347], ["O", 0.8225, 0.1094, 0.1854], ["O", 0.0318, 0.2233, 0.9911], ["Zr", 0.7744, 0.702, 0.2416], ["Sc", 0.5355, 0.8972, 0.3116], ["Sc", 0.8237, 0.9497, 0.0619], ["O", 0.6325, 0.0595, 0.7293], ["O", 0.8667, 0.7539, 0.079], ["O", 0.9368, 0.2195, 0.7286], ["O", 0.5843, 0.7138, 0.3705], ["O", 0.2328, 0.0672, 0.5394], ["O", 0.845, 0.0415, 0.5841], ["O", 0.9991, 0.057, 0.3835], ["Zr", 0.3862, 0.1937, 0.2015], ["Zr", 0.9607, 0.6636, 0.9176], ["O", 0.2773, 0.3336, 0.0897], ["Zr", 0.9306, 0.4724, 0.3732], ["O", 0.3361, 0.8644, 0.2168], ["Zr", 0.501, 0.5678, 0.2312], ["O", 0.9954, 0.4915, 0.0119], ["O", 0.1329, 0.6911, 0.0137], ["O", 0.7291, 0.3497, 0.7614], ["O", 0.728, 0.8975, 0.2489], ["O", 0.8299, 0.7629, 0.5885]]}, "run_times": ["r²SCAN and HSE06 on the channel's crystal in our DFT code (8 atoms): 44 s on 16 vCPUs (Intel Xeon).", "melt, quench and vibrations of the glass with PET-MAD, 6 runs (87 atoms): 1,671 to 1,768 s each on 4 vCPUs (AMD EPYC).", "r²SCAN relaxation of the glass in our DFT code, 6 runs (87 atoms): 64 to 250 s each on 16 vCPUs (AMD EPYC, Intel Xeon).", "levels of the glass in our DFT code, once with HSE06 and twice with dielectric-dependent PBE0, 6 runs (87 atoms): 143 to 413 s each on 16 vCPUs (AMD EPYC).", "melt and quench of the insulator on the channel with PET-MAD, 10 runs (220 atoms): 572 to 1,287 s each on 16 vCPUs (AMD EPYC, Intel Xeon).", "r²SCAN relaxation of the stack in our DFT code, 10 runs (220 atoms): 162 to 373 s each on 16 vCPUs (AMD EPYC, Intel Xeon)."]}